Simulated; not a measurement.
{"formula": "Ge3AsP2", "space_group": "C2/m", "property": "orbital make-up of the electronic states", "method": {"name": "r²SCAN+rVV10, with Löwdin's projections of the states", "program": "our DFT code", "known_error": "In our tests on 61 crystals, our DFT code and VASP agreed within 0.05 eV on a centre and 1 point on a share nine times in ten, but another choice of orbitals often changes a share by 10 to 60% of itself, and typically moves a centre by 0.1 eV, or by 0.3 for an early metal's d and 0.7 for a metal's p."}, "notes": ["Our DFT code projects the states on free atoms' orbitals, made orthogonal by Löwdin's method, and our own script averages over energy, so counts and shares are approximate.", "A shell's centre is the mean energy of the middle 80% of its filled states, over all its element's atoms, and its marks are the means around their 10% and 90% points. Its count includes its share of the bonds, so a formally empty shell has one too.", "Energies are from the valence-band top, and states are counted down to −17 eV. A shell may have gaps between its marks, so its centre is a mean and needn't be a level. Weight in a distant band can pull a mark far out, and the centre too.", "The shares of the highest filled and the lowest empty state are means over any states that are degenerate with them. Those within 0.3 eV can differ, since a flatter band nearby can outweigh that state.", "The rest of the states lies in shells that aren't named, such as most elements' outer s, or in no orbital, as between the atoms."], "caution": "The crystal's structure or ground state is in some doubt; see the notes after the results.", "structure": {"cell": {"a": 15.775, "b": 3.68, "c": 9.45, "beta": 103.79}, "sites": [["Ge", "4i", 0.069, 0, 0.0923], ["Ge", "4i", 0.2524, 0, 0.7077], ["Ge", "4i", 0.3708, 0, 0.5801], ["As", "4i", 0.3407, 0, 0.958], ["P", "4i", 0.0393, 0, 0.3271], ["P", "4i", 0.3435, 0, 0.3259]], "relaxed_in": "r²SCAN+rVV10", "starting_structure": "a calculated one from the Open Quantum Materials Database"}, "values": {"filled_shells": {"Ge 4s": {"electrons_per_atom": 1.3, "centre_eV": -9.69, "lower_mark_eV": -13.5, "upper_mark_eV": -5.1}, "Ge 4p": {"electrons_per_atom": 2.5, "centre_eV": null, "lower_mark_eV": null, "upper_mark_eV": -1.8}, "As 4s": {"electrons_per_atom": 1.7, "centre_eV": -10.79, "lower_mark_eV": -13.6, "upper_mark_eV": -4.3}, "As 4p": {"electrons_per_atom": 3.4, "centre_eV": -3.47, "lower_mark_eV": -8.0, "upper_mark_eV": -1.5}, "P 3p": {"electrons_per_atom": 3.5, "centre_eV": -3.65, "lower_mark_eV": -8.2, "upper_mark_eV": -1.5}}, "shares_within_0.3_eV_of_the_valence_band_top_percent": {"P 3p": 56, "Ge 4p": 23, "As 4p": 6, "Ge 4s": 4, "the rest": 11}, "shares_within_0.3_eV_of_the_conduction_band_bottom_percent": {"Ge 4s": 25, "Ge 4p": 23, "P 3p": 19, "As 4p": 19, "As 4s": 3, "the rest": 12}, "shares_of_the_highest_filled_state_percent": {"P 3p": 58, "Ge 4p": 21, "Ge 4s": 5, "As 4p": 4, "the rest": 12}, "shares_of_the_lowest_empty_state_percent": {"Ge 4s": 30, "As 4p": 23, "Ge 4p": 20, "P 3p": 12, "As 4s": 1, "the rest": 13}}, "ground_state": {"method": "r²SCAN+rVV10", "program": "our DFT code", "energy_above_hull_meV_per_atom": 4, "magnetic_order": "none"}, "notes_on_the_results": {"notes": ["Part of Ge 4p lies far down, among the s bands, which pull its lower mark down to −11.7 eV, and can pull its centre too, which comes out at −4.95 eV, so neither is given as a value.", "The remaining notes are on the crystal's structure and ground state.", "At its size, the gap in r²SCAN+rVV10 is typically 20 to 40% too narrow, by our tests, and can be under half the real one."]}, "run_times": {"this_property": ["Our DFT code, r²SCAN+rVV10 single point with density of states (12 atoms, 256 k-points, 1,536-point k-mesh for the density of states): 58 s on 16 vCPUs (AMD EPYC)."]}}